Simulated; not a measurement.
{"formula": "LiTaO3", "space_group": "R3c", "property": "the gap and the moments in a hybrid functional", "method": {"name": "a hybrid functional, starting from the crystal as relaxed in r²SCAN", "program": "dft", "settings": {"hybrid": "r2SCANh"}, "run_in": "r²SCANh", "as_run": ["The DFT code calculated the crystal as relaxed in r²SCAN, with no atom moved, in r²SCANh, which has 10% exact exchange at every range, with the rest of exchange and correlation from r²SCAN."], "in_general": "Bands and any moments are made self-consistent in the hybrid from the ground state's magnetic order, with atoms held and without spin–orbit coupling. The less a crystal screens, the more exact exchange it needs. In our tests against 125 nonmagnetic solids' measured gaps, HSE06 was mostly nearer where PBE0 gave under 5 eV, which averaged 0.5 too wide. PBE0 was nearer above. Beyond 6.5 eV both fell short. The DFT code gives the levels and the moments, and our own scripts find the band edges among them."}, "notes": ["The DFT code calculated the crystal as relaxed in r²SCAN, with no atom moved, in r²SCANh, which has 10% exact exchange at every range, with the rest of exchange and correlation from r²SCAN."], "structure": {"cell": {"a": 5.136, "c": 13.8}, "sites": [["Li", "6a", 0, 0, 0], ["Ta", "6a", 0, 0, 0.2168], ["O", "18b", 0.0471, 0.3437, 0.2856]], "relaxed_in": "r²SCAN", "starting_structure": "a measured one from the Crystallography Open Database"}, "values": {"band_gap_by_r²SCANh_in_eV": 5.21}, "notes_on_the_results": {"notes": ["Band gap (r²SCANh): 5.21 eV, indirect, from a point near k = (0.01, 0.03, 0.47) to Γ. At their nearest, the two edges' k-points lie 0.22 Å⁻¹ apart. The least direct gap is 5.23 eV, at Γ. r²SCAN's own gap is 4.36 eV, and its least direct gap is 4.39 eV. Here k is in the reciprocal axes of the conventional cell."]}, "run_times": {"this_calculation": ["r²SCANh single point with band energies (10 atoms, 4×4×4 k-mesh, bands at 3 k-points): 9 s on 16 vCPUs (AMD EPYC)."]}}